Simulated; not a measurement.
{"film": "porous organosilicate glass (SiCOH) with two methyl groups to three Si", "guest": "Os", "method": "Plane-wave PAW DFT in our DFT code, at Γ, in fixed periodic cells with one added atom of the guest. Many starts were proposed by a learned potential, and r²SCAN found every structure here, with a cutoff of 330 eV, coarse grids and a held total spin. Energies are single points at those structures, with a free spin and the program's search for lower electronic states, in r²SCAN, r²SCAN+rVV10 and PBEsol at 570 eV, and in HSE06 and DD-PBE0 at 510 eV. (The cutoffs are smooth, and the program's warnings quote their upper ends, 10% higher.) Another method may prefer another site, spin or path than r²SCAN's. DD-PBE0 is PBE0 with 1/ε∞ of exact exchange, here 0.54. A full shell with a wide gap was tested for a magnetic state only in r²SCAN. There is no spin–orbit coupling, and no thermal or zero-point term. A cell's highest filled and lowest empty Kohn–Sham levels are given where they lie at the guest, shifted for its images, which can put them outside the gap.", "cells": "The film is modelled by 5 periodic cells, with no surface, which were chosen from 12 for a low energy and a wide gap. Each was built from chosen groups, with no dangling bond, by Wooten, Winer and Weaire's bond switching on our own rough springs, at a chosen 1.12 g/cm³ and around a pore about 1 nm wide, so its chemistry is assumed, and a deposited film has more defects. The learned potential PET-MAD-S 1.6 then relaxed each, with or without a brief anneal, and kept whichever of 50 or more local disturbances lowered it, and r²SCAN+rVV10 relaxed it to zero stress. This record uses 3 of them.", "check_against_measurements": "We found no measured energy of solution or charge level to check these against. Ten ions' bonds in silica, two silicate glasses and As₂Se₃ were a mean of 3.7% from those in X-ray absorption, and mostly too long, which missed our mark of 3%. The measured ions have compensating charges nearby, which these lack, and six are in a glass of another composition.", "known_errors": "Cells scatter by a median 0.14 eV, and in 10 trials another seed's first search moved the stablest energy by a mean of 0.15 eV (each about 6% of a typical one), and at worst by 0.65 eV. In cells four times as large, 9 energies at charge +1 moved by a mean of 0.02 eV (about 1%), 16 at +2 by 0.10 eV (2%), and 10 at higher charges by 0.25 eV (5%), and at worst by 0.53 eV. About a tenth of charged sites have a potential that is centred away from the guest, and can be further off. VASP's r²SCAN, at the same structures, differed from 21 energies of solution by a mean of 0.04 eV (1.5%). A search twice as hard found a site over 0.1 eV lower for 16 of 81 charges, and ended that much higher for 3. Real films have rarer and deeper sites, and other defects, than a few small cells do, and their density may differ.", "film_alone": {"atoms_in_a_cell": {"Si": 27, "C": 18, "O": 45, "H": 54}, "density_g_per_cm3": 1.29, "r²SCAN_permittivity_at_Γ_as_a_median_of_three_cells": {"static": 2.59, "optical": 1.85}, "gap_at_Γ_eV": {"r²SCAN": 6.39, "r²SCAN+rVV10": 6.26, "PBEsol": 5.65, "HSE06": 7.02, "DD-PBE0": 10.24}}, "definitions": "An energy of solution is that of moving one atom from its own crystal (hcp Os, relaxed in each semilocal method on a dense mesh), or from the vacuum, to the lowest site found in a cell. Any electrons go to or from the middle of that method's gap. A real contact sets another Fermi level, and each eV higher adds the charge × 1 eV, so a negative energy needn't mean that the metal dissolves. A charge is the whole cell's, and needn't be the guest's oxidation state. Its images are corrected by Kumagai and Oba's scheme. Charges from −1 to +2 were tried. A learned potential relaxed over 100 starts in a cell, in its voids and its bonds, and at each charge r²SCAN relaxed the lowest few and some others. The guest replaces no atom, so a slow reaction with the film could end lower. A charge has values only if r²SCAN leaves no loose electron, hole or spin in the film in at least half of the cells, though the film's own bonds may take up or give a pair of electrons. A level under 0 or over the gap lies in a band. Two of the film's atoms count as bonded up to 0.33 Å over their covalent radii's sum, unless both are Si, Ge, B or P and they share two or more N, O or C neighbours. A bond is listed as broken or made only if their distance also changes by over 0.5 Å, and a metal's contacts with metals, Si or Ge aren't listed.", "stablest_charge_at_mid-gap": {"r²SCAN": "0", "r²SCAN+rVV10": "0", "PBEsol": "0", "HSE06": "0", "DD-PBE0": "0"}, "its_mean_energy_of_solution_eV": {"from_its_crystal": {"r²SCAN": 4.54, "r²SCAN+rVV10": 4.76, "PBEsol": 4.71}, "from_the_free_atom": {"r²SCAN": -3.55, "r²SCAN+rVV10": -3.8, "PBEsol": -4.76, "HSE06": -3.01, "DD-PBE0": -2.04}}, "references'_moments_μB": {"the_free_atom": 4.0}, "mean_charge_levels_over_the_valence_edge_eV": {"r²SCAN": {"+2/+1": 0.34, "+1/0": 1.9, "0/−1": 4.96}, "r²SCAN+rVV10": {"+2/+1": 0.38, "+1/0": 1.97, "0/−1": 4.94}, "PBEsol": {"+2/+1": 0.44, "+1/0": 1.44, "0/−1": 4.64}, "HSE06": {"+2/+1": 0.89, "+1/0": 2.48, "0/−1": 5.67}, "DD-PBE0": {"+2/+1": 2.52, "+1/0": 4.76, "0/−1": 7.72}}, "methods_agree_on": {"the_stablest_charge": true, "the_sign_from_its_crystal": true, "the_sign_from_the_free_atom": true}, "by_charge": {"−1": {"mean_from_its_crystal_eV": {"r²SCAN": 6.3, "r²SCAN+rVV10": 6.57, "PBEsol": 6.52}, "mean_from_the_free_atom_eV": {"r²SCAN": -1.78, "r²SCAN+rVV10": -1.99, "PBEsol": -2.94, "HSE06": -0.84, "DD-PBE0": 0.57}, "r²SCAN_lowest_sites": {"cell 1": {"from_its_crystal_eV": 6.13, "charge_correction_in_that_eV": 0.56, "film's_bonds_changed": {"broken": {"Si–C": 1, "C–H": 3}, "made": {"C–C": 1}}, "neighbours_Å": "H 1.61, H 1.64, H 1.64, C 2.13, C 2.21, Si 2.32", "guest's_Bader_charge_e": 0.09, "cell's_moment_μB": 1.0, "guest's_Hirshfeld_moment_μB": 0.72, "highest_filled_level": {"over_the_film's_valence_edge_eV": 4.96, "share_on_the_guest": 0.37}, "lowest_empty_level": {"over_the_film's_valence_edge_eV": 6.4, "share_on_the_guest": 0.44}, "atoms_within_3.6_Å_of_the_guest_xyz": "H -0.51 0.73 1.34; H 0.83 1.31 -0.52; H 0.55 -1.31 0.83; C -0.65 -0.08 -2.03; C -0.88 -1.40 -1.47; Si 1.61 0.85 1.45; H -1.50 0.58 -2.16; H 0.12 0.05 -2.79; H -0.19 -2.19 -1.74; O -2.90 -1.19 0.52; Si -2.51 -1.93 -0.88; O 3.18 0.84 0.92; O 1.43 2.45 1.91; O 1.78 0.11 2.95"}, "cell 2": {"from_its_crystal_eV": 6.3, "charge_correction_in_that_eV": 0.54, "film's_bonds_changed": {"broken": {"Si–C": 1, "C–H": 1}}, "neighbours_Å": "H 1.59, C 2.07, C 2.10, Si 2.22", "guest's_Bader_charge_e": -0.2, "cell's_moment_μB": 1.0, "guest's_Hirshfeld_moment_μB": 0.68, "highest_filled_level": {"over_the_film's_valence_edge_eV": 5.36, "share_on_the_guest": 0.43}, "lowest_empty_level": {"over_the_film's_valence_edge_eV": 6.73, "share_on_the_guest": 0.49}, "atoms_within_3.6_Å_of_the_guest_xyz": "H 0.74 -0.67 1.24; C 0.84 1.42 -1.25; C -1.19 -1.68 -0.40; Si -1.09 1.46 1.27; H -0.02 1.60 -1.93; H -0.56 -2.33 -1.04; H -2.06 -1.38 -1.01; H 1.66 1.02 -1.86; H 1.13 2.40 -0.86; H 2.95 -0.12 0.32; O -2.05 0.80 2.48; O -2.18 2.45 0.46; Si -1.79 -2.70 0.99; O -0.24 2.60 2.17"}, "cell 3": {"from_its_crystal_eV": 6.47, "charge_correction_in_that_eV": 0.54, "film's_bonds_changed": {"broken": {"Si–C": 1, "C–H": 1}}, "neighbours_Å": "H 1.61, C 2.05, C 2.11, Si 2.21", "guest's_Bader_charge_e": -0.21, "cell's_moment_μB": 1.0, "guest's_Hirshfeld_moment_μB": 0.71, "highest_filled_level": {"over_the_film's_valence_edge_eV": 5.17, "share_on_the_guest": 0.44}, "lowest_empty_level": {"over_the_film's_valence_edge_eV": 6.52, "share_on_the_guest": 0.51}, "atoms_within_3.6_Å_of_the_guest_xyz": "H 0.66 0.40 1.42; C 1.23 1.41 -0.84; C -1.91 -0.78 -0.45; Si 1.26 -1.82 -0.09; H -1.92 -1.35 0.50; H 0.72 2.39 -0.76; H 2.19 1.50 -0.34; H 1.43 1.22 -1.90; H -2.68 0.01 -0.37; H -0.70 1.30 -2.77; O 0.60 -3.08 0.79; O 1.47 -2.51 -1.61; O 2.85 -1.83 0.44; Si -2.29 -1.92 -1.82"}}}, "0": {"mean_from_its_crystal_eV": {"r²SCAN": 4.54, "r²SCAN+rVV10": 4.76, "PBEsol": 4.71}, "mean_from_the_free_atom_eV": {"r²SCAN": -3.55, "r²SCAN+rVV10": -3.8, "PBEsol": -4.76, "HSE06": -3.01, "DD-PBE0": -2.04}, "r²SCAN_lowest_sites": {"cell 1": {"from_its_crystal_eV": 4.42, "film's_bonds_changed": {"broken": {"Si–C": 1, "C–H": 3}, "made": {"C–C": 1}}, "neighbours_Å": "H 1.57, H 1.59, H 1.64, C 2.17, C 2.26, O 2.46", "guest's_Bader_charge_e": 0.2, "cell's_moment_μB": 0, "highest_filled_level": {"over_the_film's_valence_edge_eV": 2.23, "share_on_the_guest": 0.6}, "lowest_empty_level": {"over_the_film's_valence_edge_eV": 4.68, "share_on_the_guest": 0.34}, "atoms_within_3.6_Å_of_the_guest_xyz": "H 0.72 -1.37 0.25; H 1.30 0.71 -0.58; H -0.13 0.42 1.58; C -0.49 0.32 -2.09; C -0.57 -1.08 -1.91; Si 1.89 0.50 1.33; O -2.28 -0.90 0.13; H -1.40 0.92 -2.02; H 0.29 0.75 -2.70; H 0.21 -1.70 -2.32; Si -2.12 -1.80 -1.27; O 1.89 2.08 1.81; O 2.02 -0.41 2.71; O 3.36 0.30 0.61"}, "cell 2": {"from_its_crystal_eV": 4.45, "film's_bonds_changed": {"broken": {"Si–C": 1, "C–H": 1}}, "neighbours_Å": "H 1.59, C 1.99, C 1.99, Si 2.30", "guest's_Bader_charge_e": 0.04, "cell's_moment_μB": 0, "highest_filled_level": {"over_the_film's_valence_edge_eV": 2.21, "share_on_the_guest": 0.69}, "lowest_empty_level": {"over_the_film's_valence_edge_eV": 4.63, "share_on_the_guest": 0.38}, "atoms_within_3.6_Å_of_the_guest_xyz": "H 1.02 -0.41 1.15; C 0.81 1.03 -1.50; C -1.19 -1.51 -0.53; Si -1.16 1.57 1.21; H 1.36 1.84 -0.99; H -0.58 -2.14 -1.21; H -2.05 -1.12 -1.09; H 0.03 1.48 -2.12; H 1.51 0.44 -2.10; H 3.05 -0.11 0.00; O -2.06 0.83 2.37; O -0.18 2.62 2.00; Si -1.84 -2.64 0.82; O -2.18 2.50 0.31"}, "cell 3": {"from_its_crystal_eV": 4.73, "film's_bonds_changed": {"broken": {"Si–C": 1, "C–H": 1}}, "neighbours_Å": "H 1.58, C 1.98, C 2.00, Si 2.28", "guest's_Bader_charge_e": 0.04, "cell's_moment_μB": 0, "highest_filled_level": {"over_the_film's_valence_edge_eV": 2.27, "share_on_the_guest": 0.65}, "lowest_empty_level": {"over_the_film's_valence_edge_eV": 4.73, "share_on_the_guest": 0.38}, "atoms_within_3.6_Å_of_the_guest_xyz": "H 0.14 0.32 1.55; C 0.90 1.41 -1.06; C -1.81 -0.74 -0.41; Si 1.36 -1.82 -0.19; H 1.83 1.48 -0.45; H -1.86 -1.50 0.40; H -2.56 0.03 -0.20; H 0.39 2.37 -1.07; H 1.20 1.11 -2.08; O 0.62 -3.05 0.61; O 1.51 -2.31 -1.76; Si -2.14 -1.58 -2.04; O 2.91 -1.72 0.35"}}}, "+1": {"mean_from_its_crystal_eV": {"r²SCAN": 5.83, "r²SCAN+rVV10": 5.92, "PBEsol": 6.09}, "mean_from_the_free_atom_eV": {"r²SCAN": -2.25, "r²SCAN+rVV10": -2.64, "PBEsol": -3.37, "HSE06": -1.98, "DD-PBE0": -1.68}, "r²SCAN_lowest_sites": {"cell 1": {"from_its_crystal_eV": 5.62, "charge_correction_in_that_eV": 0.5, "film's_bonds_changed": {"broken": {"C–H": 2}}, "neighbours_Å": "H 1.58, H 1.58, C 1.81, O 2.29, O 2.31, O 2.38", "guest's_Bader_charge_e": 1.05, "cell's_moment_μB": 1.0, "guest's_Hirshfeld_moment_μB": 0.84, "highest_filled_level": {"over_the_film's_valence_edge_eV": 0.46, "share_on_the_guest": 0.68}, "lowest_empty_level": {"over_the_film's_valence_edge_eV": 2.09, "share_on_the_guest": 0.62}, "atoms_within_3.6_Å_of_the_guest_xyz": "H -0.14 0.84 1.33; H 0.52 1.41 -0.51; C -1.71 0.48 -0.34; O 0.77 -1.49 -1.56; O 0.02 -2.20 0.69; O 2.25 -0.21 0.75; H -2.55 0.25 0.34; Si 0.47 -2.92 -0.75; Si -2.08 1.56 -1.82; Si 2.24 -0.18 2.41; Si 1.90 -0.91 -2.63; Si 0.24 -2.50 2.32; O 1.26 -1.38 2.88; O 2.97 -0.08 -1.76; O -1.07 1.25 -3.04; O 1.67 1.24 2.90"}, "cell 2": {"from_its_crystal_eV": 6.03, "charge_correction_in_that_eV": 0.49, "film's_bonds_changed": {"broken": {"C–H": 2}}, "neighbours_Å": "H 1.57, H 1.59, C 1.81, O 2.28, O 2.36, O 2.51", "guest's_Bader_charge_e": 1.05, "cell's_moment_μB": 1.0, "guest's_Hirshfeld_moment_μB": 0.83, "highest_filled_level": {"over_the_film's_valence_edge_eV": 0.35, "share_on_the_guest": 0.68}, "lowest_empty_level": {"over_the_film's_valence_edge_eV": 1.95, "share_on_the_guest": 0.61}, "atoms_within_3.6_Å_of_the_guest_xyz": "H 0.29 1.01 -1.17; H 1.04 -1.02 -0.64; C -1.24 -0.62 -1.17; O 1.68 1.22 0.93; O -0.70 1.78 1.40; O 0.02 -1.60 1.94; H -1.34 -0.27 -2.20; Si 0.76 2.58 1.20; Si -2.53 -1.89 -0.66; O -2.03 -2.67 0.65; Si 3.08 0.44 1.45; O 2.50 -0.79 2.31; H 0.15 3.33 -1.07; O -3.18 0.89 1.21; Si -2.32 2.22 1.56; Si -1.24 -2.69 2.05"}, "cell 3": {"from_its_crystal_eV": 5.84, "charge_correction_in_that_eV": 0.48, "film's_bonds_changed": {"broken": {"Si–C": 1, "C–H": 1}}, "neighbours_Å": "H 1.58, C 1.83, O 2.21, O 2.27, Si 2.37", "guest's_Bader_charge_e": 0.37, "cell's_moment_μB": 1.0, "guest's_Hirshfeld_moment_μB": 0.92, "highest_filled_level": {"over_the_film's_valence_edge_eV": 0.09, "share_on_the_guest": 0.72}, "lowest_empty_level": {"over_the_film's_valence_edge_eV": 1.56, "share_on_the_guest": 0.7}, "atoms_within_3.6_Å_of_the_guest_xyz": "H -1.31 0.72 -0.50; C -0.37 0.60 1.69; O 2.05 -0.07 -0.83; O 0.14 -1.01 -2.03; Si -1.82 -1.47 0.37; H -0.72 1.62 1.86; H -0.34 -0.02 2.59; Si 1.76 -0.80 -2.32; O -1.78 -2.41 -0.98; O -1.60 -2.43 1.65; Si -1.12 -2.08 -2.42; O -3.30 -0.81 0.45; Si 3.48 0.43 -0.04"}}}, "+2": {"mean_from_its_crystal_eV": {"r²SCAN": 8.69, "r²SCAN+rVV10": 8.67, "PBEsol": 8.48}, "mean_from_the_free_atom_eV": {"r²SCAN": 0.6, "r²SCAN+rVV10": 0.1, "PBEsol": -0.98, "HSE06": 0.64, "DD-PBE0": 0.92}, "r²SCAN_lowest_sites": {"cell 1": {"from_its_crystal_eV": 8.6, "charge_correction_in_that_eV": 2.03, "film's_bonds_changed": {"broken": {"Si–C": 1, "C–H": 2}}, "neighbours_Å": "H 1.58, H 1.60, C 1.71, O 2.19, O 2.27, O 2.32", "guest's_Bader_charge_e": 1.11, "cell's_moment_μB": 0, "lowest_empty_level": {"over_the_film's_valence_edge_eV": 0.68, "share_on_the_guest": 0.38}, "atoms_within_3.6_Å_of_the_guest_xyz": "H -0.01 0.86 1.32; H 0.33 1.50 -0.43; C -1.68 0.17 0.22; O 0.24 -2.08 0.64; O 0.91 -1.34 -1.59; O 2.21 -0.05 0.72; Si -1.48 1.60 -1.66; H -2.71 0.28 0.53; Si 0.67 -2.82 -0.82; Si 2.26 -0.03 2.41; O -0.67 1.35 -3.00; Si 0.40 -2.45 2.30; O 1.31 -1.24 2.88; O -1.40 3.02 -0.96; Si 2.11 -0.81 -2.65; O 3.09 0.07 -1.72"}, "cell 2": {"from_its_crystal_eV": 8.55, "charge_correction_in_that_eV": 2.05, "film's_bonds_changed": {"broken": {"C–H": 3}}, "neighbours_Å": "H 1.59, H 1.59, H 1.59, C 1.70, O 2.22, O 2.23, O 2.40", "guest's_Bader_charge_e": 1.2, "cell's_moment_μB": 0, "lowest_empty_level": {"over_the_film's_valence_edge_eV": 0.91, "share_on_the_guest": 0.34}, "atoms_within_3.6_Å_of_the_guest_xyz": "H -0.94 -0.10 1.27; H -1.26 -0.95 0.24; H 0.34 0.89 1.28; C 0.89 -1.27 0.69; O -0.39 -0.11 -2.18; O 1.42 1.20 -1.22; O -1.96 1.17 -0.75; Si 1.09 0.49 -2.72; Si -1.99 0.50 -2.27"}, "cell 3": {"from_its_crystal_eV": 8.91, "charge_correction_in_that_eV": 1.99, "film's_bonds_changed": {"broken": {"C–H": 3}}, "neighbours_Å": "H 1.59, H 1.59, H 1.60, C 1.70, O 2.14, O 2.26, O 2.44", "guest's_Bader_charge_e": 1.2, "cell's_moment_μB": 0, "lowest_empty_level": {"over_the_film's_valence_edge_eV": 0.68, "share_on_the_guest": 0.33}, "atoms_within_3.6_Å_of_the_guest_xyz": "H 0.29 -0.64 1.43; H 1.44 0.08 0.69; H 1.32 0.69 -0.59; C 0.40 -1.47 -0.76; O -2.10 -0.21 0.35; O -1.24 1.21 -1.45; O -0.57 2.26 0.70; Si -2.64 0.34 -1.15; Si -0.79 2.76 -0.87; Si -2.64 -1.22 1.61; O -1.61 -0.92 2.82; H 1.09 0.75 -3.27; H 1.60 2.74 -1.58; O -2.68 -0.88 -2.15"}}}}, "run_times": ["the guest's starting places, by geometry alone, 3 runs: 17 to 23 s each on 4 vCPUs (AMD EPYC 9755).", "relaxations with a learned potential, and not DFT, 24 runs (145 atoms): 4 to 25 s each on one shared H100.", "relaxations at each charge, in r²SCAN at the searches' cutoff, in our DFT code, 3 runs (145 atoms): 295 to 316 s each on one H100.", "single points in r²SCAN, then r²SCAN+rVV10, then PBEsol, with the search for lower states, in our DFT code, 15 runs (144 to 145 atoms): 53 to 506 s each on 8 vCPUs (AMD EPYC, AMD EPYC 9755).", "single points in HSE06, then DD-PBE0, with the search for lower states, in our DFT code, 3 runs (144 atoms): 16 to 21 s each on one H200.", "relaxations at each charge, in r²SCAN at the searches' cutoff, in our DFT code, 3 runs (145 atoms): 1,805 to 2,443 s each on 4 vCPUs (AMD EPYC 9755).", "single points in HSE06, then DD-PBE0, with the search for lower states, in our DFT code, 12 runs (145 atoms): 35 to 75 s each on one H100.", "relaxations of the film with the guest taken out, in r²SCAN at the searches' cutoff, in our DFT code, 3 runs (144 atoms): 1,019 to 1,827 s each on 4 vCPUs (AMD EPYC 9755).", "single points in r²SCAN, with the search for lower states, in our DFT code, 3 runs (144 atoms): 230 to 309 s each on 8 vCPUs (AMD EPYC 9755).", "the free atom in r²SCAN, in our DFT code (1 atoms): 30 s on 8 vCPUs (AMD EPYC).", "the free atom in r²SCAN+rVV10, in our DFT code (1 atoms): 38 s on 8 vCPUs (AMD EPYC).", "the free atom in PBEsol, in our DFT code (1 atoms): 22 s on 8 vCPUs (AMD EPYC).", "the free atom in HSE06, in our DFT code (1 atoms): 49 s on 8 vCPUs (AMD EPYC).", "the free atom in DD-PBE0, in our DFT code (1 atoms): 296 s on 8 vCPUs (AMD EPYC 9755).", "the guest's own crystal, relaxed in r²SCAN, in our DFT code (2 atoms): 19 s on 8 vCPUs (AMD EPYC).", "the guest's own crystal, relaxed in r²SCAN+rVV10, in our DFT code (2 atoms): 22 s on 8 vCPUs (AMD EPYC).", "the guest's own crystal, relaxed in PBEsol, in our DFT code (2 atoms): 13 s on 8 vCPUs (AMD EPYC)."]}